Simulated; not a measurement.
{"formula": "CoNi5As", "space_group": "P4/mmm", "property": "magnetic moments under pressure", "method": {"name": "r²SCAN, from cells of slightly less and more volume with the shape and atoms relaxed, at 0 K", "program": "dft", "known_error": "In our tests of r²SCAN on three strongly magnetic metals, the net moment's fall with pressure was within 12% of the measured one in two of them, but three times too small in YFe₂, and in 29 crystals whose d ln m/d ln V was 1 or more, another meta-GGA found no magnetic order in half, and typically differed by a factor of two in the rest."}, "notes": ["The remaining notes are on the crystal's structure and ground state.", "r²SCAN puts the magnetic metals Cr, Fe and Co too low in energy beside many of their compounds, so one that has been made can seem unstable, most of all where that element is among its competing phases.", "r²SCAN can give a metal moments that are too large, or that the real one lacks, and can choose the wrong order."], "structure": {"cell": {"a": 3.552, "c": 6.506}, "sites": [["Co", "1a", 0, 0, 0], ["Ni", "1c", 0.5, 0.5, 0], ["Ni", "4i", 0, 0.5, 0.2656], ["As", "1d", 0.5, 0.5, 0.5]], "relaxed_in": "r²SCAN", "starting_structure": "a calculated one from the Alexandria database"}, "values": {"log_moment_slope_with_log_volume": 0.85, "hydrostatic_bulk_modulus_GPa": 189}, "ground_state": {"method": "r²SCAN", "program": "dft", "energy_above_hull_meV_per_atom": 65, "magnetic_order": "antiferromagnetic"}, "notes_on_the_results": {"notes": ["With 2% less and more volume (steps of 0.02 in ln V), and the shape and atoms relaxed, in the same magnetic order, the pressure changes by +3.98 and −3.60 GPa, which is a bulk modulus of 189 GPa. Each 1% of volume changes a by 0.33% and c by 0.34%.", "The integral of the spin density's size, which is 0.72 μB per atom, changes by −1.67% when squeezed and by +1.71% when stretched, so d ln m/d ln V is 0.85."]}, "run_times": {"this_property": ["r²SCAN relaxation in a fixed cell, 5 runs (14 atoms, 588 k-points, spin-polarised): from 22 s (1 step) to 85 s (3 steps) on 16 vCPUs (Intel Xeon), summing to 3.9 min."]}}